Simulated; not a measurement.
{"formula": "YCoAg", "space_group": "Cmcm", "property": "magnetic ground state among collinear orders", "method": {"name": "r²SCAN", "program": "dft", "known_error": "On metals of V to Ni other than oxides and halides in our tests, it told rightly whether a magnet has a net moment or is an antiferromagnet in 82 of 96, made strong magnets' net moments 14% too large on average, and gave moments to 13 of 22 that have no magnetic order. Its competing phases and elements may have used any of our builds. Put on one zero, their energies agreed within 0.13 meV per atom in nine of ten, but about one magnetic run in fifty ended in another state."}, "notes": ["The moments are spins alone, and a site's is that within a sphere whose radius is about 0.4 of its atom's shortest bond.", "r²SCAN puts the magnetic metals Cr, Fe and Co too low in energy beside many of their compounds, so one that has been made can seem unstable, most of all where that element is among its competing phases.", "Plain r²SCAN's moments in the antiferromagnetic metals that we tested were about right where the measured ones are large, but 1 to 2 μB too high where those are about 2 μB or less. Plain r²SCAN also gives moments, small or large, to many metals that have no magnetic order."], "caution": "Some of these results are doubtful; see the notes after them.", "values": {"magnetic_order": "antiferromagnetic", "kind_of_order_is_decided_in_this_method": true, "net_moment_μB_per_formula_unit": 0.0, "site_moments_μB": {"Co": [1.53, -1.53]}, "list_of_orders": [{"order": "the ground state's order (spins opposed in none of the Co–Co pairs at 2.20 Å, all at 3.78 Å, none at 3.80 Å and half at 7.55 Å)", "energy_meV_per_magnetic_atom": -32}, {"order": "spins opposed in none of the Co–Co pairs at 2.20 Å, none at 3.78 Å, none at 3.80 Å and all at 7.55 Å", "energy_meV_per_magnetic_atom": -23}, {"order": "parallel spins", "energy_meV_per_magnetic_atom": 0}, {"order": "spins opposed in half of the Co–Co pairs at 2.20 Å, none at 3.78 Å, all at 3.80 Å and half at 7.55 Å", "energy_meV_per_magnetic_atom": 119}, {"order": "spins opposed in all of the Co–Co pairs at 2.20 Å, none at 3.78 Å, none at 3.80 Å and all at 7.55 Å (1.1 μB on Co)", "energy_meV_per_magnetic_atom": 159}]}, "structure": {"cell": {"a": 3.839, "b": 16.215, "c": 3.788}, "sites": [["Y", "4c", 0, 0.102, 0.25], ["Co", "4c", 0, 0.4661, 0.25], ["Ag", "4c", 0, 0.2932, 0.25]], "relaxed_in": "r²SCAN", "starting_structure": "a calculated one from the Alexandria database"}, "ground_state": {"method": "r²SCAN", "program": "dft", "energy_above_hull_meV_per_atom": 76}, "notes_on_the_results": {"notes": ["By their coarse meshes of k-points, the list's energies can be several meV off.", "Spins are parallel out to 3.79 Å, and opposed in all of the Co–Co pairs at 3.84 Å and in all at 4.42 Å. The spins form alternating (110) layers, 3.7 Å apart.", "This is the lowest state found from nine collinear starts. The list's distances and energies, per Co, are from rougher runs with fewer k-points, on the structure relaxed from parallel spins. With the two compared states relaxed and with the full k-points, this state lies 34 meV per Co below parallel spins. The list leaves out further states, from +136 up."]}}